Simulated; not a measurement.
{"formula": "Na2AcPuO6", "space_group": "P2_1/c", "property": "effective masses", "method": {"name": "r²SCAN without spin–orbit coupling or phonons, as the bare bands' conductivity masses, averaged over each edge's carriers at 300 K", "program": "The DFT code and BoltzTraP2 26.3.1"}, "notes": ["A carrier's mass is the harmonic mean over directions.", "The distance to the next band is the least at one k-point, among the states within 0.1 eV of the edge.", "The moments are held in their order, which a real crystal may have lost at 300 K. Another order, even of nearly the same energy, can halve or double a heavy mass.", "In reality an actinide's 5f bands are much changed by spin–orbit coupling and by correlation, which are left out, so the figures for any edge that is made of them are only a rough guide.", "The remaining notes are on the crystal's structure and ground state.", "A partly filled 5f shell has several states in r²SCAN, and a calculation can end in one that is up to 0.1 eV per atom above the lowest, with another gap and another ranking of the magnetic orders.", "r²SCAN puts the filled 5f levels of plutonium too high and the empty ones too low, so the real gap may be much wider than r²SCAN's, as it was by 1.5 to 2 eV in our tests of three dioxides.", "With spin–orbit coupling a gap in r²SCAN is usually too narrow, so it needn't be nearer the real one than the gap without.", "r²SCAN can choose the wrong magnetic order, or give one to a crystal that really has none."], "caution": "Some of these results are doubtful; see the notes after them.", "structure": {"cell": {"a": 5.8, "b": 6.097, "c": 10.201, "beta": 124.34}, "sites": [["Na", "4e", 0.2315, 0.0389, 0.7329], ["Ac", "2a", 0, 0, 0], ["Pu", "2d", 0.5, 0, 0.5], ["O", "4e", 0.1658, 0.1578, 0.4583], ["O", "4e", 0.2672, 0.7253, 0.4177], ["O", "4e", 0.3944, 0.0793, 0.2805]], "relaxed_in": "r²SCAN", "starting_structure": "a calculated one from the Alexandria database"}, "values": {"electron_mass_mₑ": 21, "electron_masses_by_direction_mₑ": {"at 10° from the normal to the ab plane": 17, "along b": 23, "at 10° from a": 24}, "electron_density_of_states_mass_mₑ": 11, "effective_density_of_conduction_states_at_300_K_per_cm3": 8.8e+20, "distance_to_the_next_conduction_band_of_its_spin_eV": 0.0, "hole_mass_mₑ": 6.6, "hole_masses_by_direction_mₑ": {"at 6° from the normal to the bc plane": 5.1, "at 6° from c": 7.1, "along b": 8.2}, "hole_density_of_states_mass_mₑ": 9.6, "effective_density_of_valence_states_at_300_K_per_cm3": 7.4e+20, "distance_to_the_next_valence_band_of_its_spin_eV": 0.0}, "ground_state": {"method": "r²SCAN", "program": "dft", "energy_above_hull_meV_per_atom": 28, "magnetic_order": "antiferromagnetic"}, "notes_on_the_results": {"notes": ["The magnetic cell is twice as large as the crystal's primitive cell. That folds the bands, so the next band can be the same one, brought from another wavevector.", "The remaining notes are on the crystal's structure and ground state.", "The ground state's moments on plutonium are the spins alone, without the orbital moments that spin–orbit coupling brings. The real moments on plutonium, and their order, may be quite different, or they may vanish.", "The ground state's band edges weren't searched for again with spin–orbit coupling, so its gap with that may be too wide."], "on_the_method": {"known_error": "We have no test on magnets or on bands as narrow as its electrons' and holes', whose masses depend strongly on the functional, and whose real carriers often hop as small polarons."}}, "run_times": {"this_property": ["r²SCAN single point with band energies, 9 runs (40 atoms, 72 k-points, spin-polarised): from 82 s (bands at 8 k-points) to 17 min (bands at 160 k-points) on 16 vCPUs (Intel Xeon), summing to 81 min.", "BoltzTraP2, band interpolation and Boltzmann transport (40 atoms, 60 bands, 492 irreducible k-points): 34 s on 4 vCPUs (AMD EPYC).", "Together these used 22 vCPU-hours."]}}